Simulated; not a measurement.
{"formula": "YCoSb2", "space_group": "P4/nmm", "property": "magnetic moments under pressure", "method": {"name": "r²SCAN, from cells of slightly less and more volume with the shape and atoms relaxed, at 0 K", "program": "dft", "known_error": "In our tests of r²SCAN on three strongly magnetic metals, the net moment's fall with pressure was within 12% of the measured one in two of them, but three times too small in YFe₂, and in 29 crystals whose d ln m/d ln V was 1 or more, another meta-GGA found no magnetic order in half, and typically differed by a factor of two in the rest."}, "notes": ["The values leave out spin–orbit coupling.", "The remaining notes are on the crystal's structure and ground state.", "r²SCAN puts the magnetic metals Cr, Fe and Co too low in energy beside many of their compounds, so one that has been made can seem unstable, most of all where that element is among its competing phases.", "r²SCAN can give a metal moments that are too large, or that the real one lacks, and can choose the wrong order."], "caution": "The crystal's structure or ground state is in some doubt; see the notes after the results.", "structure": {"origin_choice": 2, "cell": {"a": 4.337, "c": 9.475}, "sites": [["Y", "2c", 0.25, 0.25, 0.2379], ["Co", "2a", 0.75, 0.25, 0], ["Sb", "2b", 0.75, 0.25, 0.5], ["Sb", "2c", 0.25, 0.25, 0.8608]], "relaxed_in": "r²SCAN", "starting_structure": "a calculated one from the Alexandria database"}, "values": {"log_moment_slope_with_log_volume": 1.26, "hydrostatic_bulk_modulus_GPa": 76.7}, "ground_state": {"method": "r²SCAN", "program": "dft", "energy_above_hull_meV_per_atom": 110, "magnetic_order": "antiferromagnetic"}, "notes_on_the_results": {"notes": ["With 2% less and more volume (steps of 0.02 in ln V), and the shape and atoms relaxed, in the same magnetic order, the pressure changes by +1.60 and −1.47 GPa, which is a bulk modulus of 76.7 GPa. Each 1% of volume changes a by 0.29% and c by 0.42%.", "The integral of the spin density's size, which is 0.40 μB per atom, changes by −2.52% when squeezed and by +2.50% when stretched, so d ln m/d ln V is 1.26.", "The remaining notes are on the crystal's structure and ground state.", "In its magnetic order, a distortion shifts atoms by up to 0.03 Å, which is averaged out in the structure that is given."]}, "run_times": {"this_property": ["r²SCAN relaxation in a fixed cell, 6 runs (32 atoms, 120 k-points, spin-polarised): from 3.0 min (1 step) to 5.9 min (4 steps) on 16 vCPUs (Intel Xeon), summing to 29 min."]}}